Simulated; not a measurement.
{"step": "Al(dmap)Cl2* → AlCl2* + dmap*", "abbreviations": {"dmap": "1-dimethylamino-2-propoxide, C5H12NO"}, "face": "η₂-CuAl(001)", "about": "Part of a network of reactions for the thermal atomic layer deposition of CuAl on itself. The slab was cut from the crystal at rev-vdW-DF2's lattice (a = 12.064, b = 4.085, c = 6.914 Å), and is 11.3 Å thick, with its lowest 70% of atoms held and Al and Cu outermost. That cell is monoclinic, with β = 124.9°. In rev-vdW-DF2 it had the lowest surface energy of 43 endings of 6 low-index faces that aren't polar, each in its smallest cell, at chemical potentials midway between those of the film's equilibria with its two neighbouring solids. In rev-vdW-DF2's tests of this slab with Cl, CO and an adatom, a finer k-mesh than the energies' moved an energy of adsorption by up to 0.02 eV (1.6%), a wider cell (where the site was the same) by 0.01 eV (1.1%), and more held layers by 0.05 eV (3.6%), where the percentages are of those energies' mean size. The film is taken to be this form of the crystal, though it may grow in another, or be amorphous.", "method": "Plane-wave PAW DFT in our DFT code. rev-vdW-DF2 made the structures and vibrations, from starts that learned potentials proposed, and r²SCAN+rVV10, optB88-vdW and RPBE are single points on those structures. optB88-vdW is close kin to rev-vdW-DF2, so their agreement shows little, and RPBE has no dispersion, so it binds large fragments too weakly. A star marks what is adsorbed. Each fragment is alone in its cell on a clean face, where a film that grows is crowded and rough. Energies are electronic, with no zero-point energy unless they say so. The slab is Al72Cu66, with its lowest 96 atoms held, in a cell of 1.48 nm² by 30 Å, with a dipole correction. Its k-mesh is 2×2 shifted for structures and 3×3 shifted for energies, which are extrapolated from a Gaussian smearing of 0.2 eV. Each energy had a search for lower electronic states. rev-vdW-DF2's also tested for a magnet, and the other methods have spin only where it found one. Wavenumbers are with the slab held still, so by the reduced mass the stretch of a bond to one of its atoms is too low, by up to about half where that atom is much the lighter. Reactants and products are each at their lowest found, and apart, from runs that aren't among those timed here. Free molecules and solids were relaxed in rev-vdW-DF2 too, in cells and meshes of their own, and each method has one cutoff for them and the slab. Atoms count as bonded within 1.22 times the sum of their covalent radii plus 0.1 Å, and hollows of different stacking aren't told apart.", "search": "The learned potential PET-MAD began 32 scans, and refined the lowest, which it also tried at 24 other places. Another learned potential climbed from 32 copies of the lowest tops. DFT tried 2 of the lowest paths, and a lower one may exist. Moves between sites and conformers are taken to be faster than the step. One calculator jumped between all these structures, which is the likely cause of any warning on its trajectory's energy.", "known_errors": ["Against 15 barriers of small molecules on Ru, Rh, Ir and NiAl, derived from measurements (three are those of functionals that match molecular beams, one of them RPBE), the mean absolute error was 0.41 eV (46% of the mean size) in rev-vdW-DF2, 0.50 (55%) in r²SCAN+rVV10, 0.35 (39%) in optB88-vdW and 0.16 (18%) in RPBE. On average rev-vdW-DF2 put the 7 from the gas 0.56 eV (77%) too low, the 5 splittings on the surface 0.29 eV (31%) too low and the 3 recombinations 0.28 eV (22%) too high. In rev-vdW-DF2, 29 differences between them of over 0.2 eV (0.87 on average) were 58% off, and 86% had the right sign. So rev-vdW-DF2 missed our pass mark (0.2 eV and 25%, with differences under 50% off and 85% right in sign). RPBE met it. Trends between faces are barely tested. No measured case had a halogen, a precursor or a large ligand, or was on Mo or a silicide.", "In all 26 whole reactions that were checked against tabulated enthalpies (of metal halides, carbonyls and RuO₄), all four methods put the way from the gaseous precursor to the film too far uphill, by a mean 1.6 to 1.9 eV a molecule (47% to 57% of the mean size). Their spread doesn't show this error, and how it's shared among the steps is unknown.", "A random 162 steps were searched again on PET-MAD alone, about three times as hard and from another seed. In rev-vdW-DF2 its top was over 0.1 eV lower (about 14% of a typical barrier) in 24, and that much higher in 11. Only 10 of the lower ones were converged saddles that lead to the products, and those were at most 0.5 eV lower.", "As a test of the program alone, VASP made r²SCAN+rVV10 single points on the same structures for 1099 steps of smaller fragments without spin. Its barriers differed from our DFT code's by a mean 0.004 eV (0.6% of their mean size), and by at most 0.03."], "outcome": "The top is a saddle that was converged on DFT's forces, with a negative curvature along its mode. DFT relaxations from its two sides gave the structures before and after it. Those could stop at 0.05 eV/Å, so either may be a shelf and no true minimum. It's the highest point of a path of several stages, not all of which DFT followed.", "top_above_the_reactants_eV": {"rev-vdW-DF2": 1.2, "r²SCAN+rVV10": 1.44, "optB88-vdW": 1.19, "RPBE": 1.16, "range": "0.28 eV, 22% of their mean size (0.25 eV without RPBE)"}, "top_above_the_free_molecule_eV": {"rev-vdW-DF2": -1.03, "r²SCAN+rVV10": -0.99, "optB88-vdW": -1.17, "RPBE": 0.5, "range": "1.67 eV, 181% of their mean size (0.18 eV without RPBE)", "signs": "differ, but only by RPBE's"}, "reaction_energy_eV": {"rev-vdW-DF2": 0.59, "r²SCAN+rVV10": 0.81, "optB88-vdW": 0.58, "RPBE": 0.59, "range": "0.23 eV, 36% of their mean size (0.23 eV without RPBE)", "signs": "agree"}, "rates": {"about": "By transition-state theory, at kT/h over the highest in free energy of the top and the two sides, with no tunnelling, diffusion or count of equivalent paths. Where two fragments meet, a constant is per site, and is to be multiplied by both coverages. The adsorbate's atoms vibrate harmonically on a rigid slab, with imaginary modes and those under 50 cm⁻¹ raised to that, which understates the entropy of what is loosely bound.", "°C": [200, 300, 400], "forward": {"rev-vdW-DF2_zero_point_change_to_the_top_eV": -0.04, "rev-vdW-DF2_prefactor_over_the_top_at_300_°C_per_s": "1.6e+13", "log10_rate_constant_per_s": {"rev-vdW-DF2": [0.8, 3.0, 4.6], "r²SCAN+rVV10": [-1.8, 0.9, 2.8], "optB88-vdW": [0.9, 3.1, 4.6], "RPBE": [1.3, 3.4, 4.9], "range": [3.1, 2.5, 2.1], "range_without_RPBE": [2.7, 2.2, 1.8]}}, "backward": {"rev-vdW-DF2_zero_point_change_to_the_top_eV": -0.01, "rev-vdW-DF2_prefactor_over_the_top_at_300_°C_per_s": "5.6e+12", "log10_rate_constant_per_s": {"rev-vdW-DF2": [6.3, 7.4, 8.2], "r²SCAN+rVV10": [6.1, 7.3, 8.1], "optB88-vdW": [6.4, 7.5, 8.3], "RPBE": [6.8, 7.9, 8.6], "range": [0.7, 0.6, 0.5], "range_without_RPBE": [0.3, 0.2, 0.2]}}, "from_the_gas": {"about": "Of an ideal gas that is trapped at every collision, and then either leaves or takes this step, on 15 sites a nm².", "collisions_per_site_and_s_at_10_Pa": [5700.0, 5200.0, 4800.0], "log10_chance_per_collision": {"rev-vdW-DF2": [0.0, 0.0, 0.0], "r²SCAN+rVV10": [0.0, 0.0, 0.0], "optB88-vdW": [0.0, 0.0, 0.0], "RPBE": [-11.1, -10.0, -9.2], "range": [11.1, 10.0, 9.2], "range_without_RPBE": [0.0, 0.0, 0.0]}}}, "in_rev-vdW-DF2": {"apart": {"Al(dmap)Cl2*": "Al to 2 Al and 1 Cu; O to 1 Al; N to 1 Al; Cl to 1 Al", "AlCl2*": "Al to 3 Al and 2 Cu; Cl to 1 Al (×2)", "dmap*": "O to 2 Al; N to 1 Al"}, "along_the_path": {"before": {"eV_against_the_top_on_the_structures_mesh": -0.78, "parting_Al1–O8_Å": 1.86, "bonded": "Al to 2 Al and 1 Cu; O to 1 Al; N to 1 Al; Cl to 1 Al"}, "top": {"eV_against_the_top_on_the_structures_mesh": 0.0, "parting_Al1–O8_Å": 2.82, "bonded": "Al to 1 Al and 1 Cu; O to 2 Al; N to 1 Al; Cl to 1 Al"}, "after": {"eV_against_the_top_on_the_structures_mesh": -0.12, "parting_Al1–O8_Å": 3.94, "bonded": "Al to 2 Al and 1 Cu; O to 2 Al; N to 1 Al; Cl to 1 Al"}}, "at_the_top": {"bonds_to_the_slab_Å": {"Al1–Cu(s)": [2.28], "Al1–Al(s)": [2.99], "O8–Al(s)": [1.89, 2.26], "N12–Al(s)": [2.35], "Cl22–Al(s)": [2.51]}, "own_bonds_Å": {"C2–C6": 1.52, "C6–O8": 1.44, "C6–C9": 1.52, "C9–N12": 1.49, "N12–C13": 1.48, "N12–C17": 1.48, "Al1–Cl21": 2.14, "Al1–Cl22": 2.29}, "bader_charge_e": -0.86, "bader_charges_e": {"Al1": 1.8, "C2": 0.0, "C6": 0.46, "O8": -1.39, "C9": 0.3, "N12": -1.06, "C13": 0.28, "C17": 0.29, "Cl21": -0.82, "Cl22": -0.87}, "work_function_eV": {"clean": 4.1, "with_it": 3.65}, "d_band_centre_of_the_bonded_atoms_when_clean_eV": -3.42, "largest_move_of_a_slab_atom_Å": 0.76, "wavenumbers_cm-1": "98i 41 47 66 81 102 111 120 132 143 151 163 184 191 200 228 247 298 318 337 349 420 446 477 504 510 557 819 844 906 920 986 994 1050 1072 1077 1117 1154 1172 1223 1259 1294 1312 1358 1367 1383 1410 1415 1422 1436 1440 1443 1446 1450 2805 2900 2904 2922 2937 2975 2985 2999 3001 3017 3028 3066", "structure_Å": "Al1 0.00 0.00 2.14; C2 -2.82 2.31 3.42; H3 -1.88 2.00 3.90; H4 -2.60 3.14 2.73; H5 -3.51 2.69 4.19; C6 -3.47 1.16 2.67; H7 -4.44 1.51 2.25; O8 -2.68 0.67 1.57; C9 -3.70 -0.07 3.54; H10 -2.73 -0.50 3.80; H11 -4.23 0.19 4.47; N12 -4.48 -1.08 2.78; C13 -4.20 -2.45 3.27; H14 -3.14 -2.68 3.14; H15 -4.80 -3.17 2.70; H16 -4.47 -2.53 4.34; C17 -5.92 -0.82 3.00; H18 -6.15 -0.89 4.08; H19 -6.20 0.17 2.62; H20 -6.52 -1.57 2.47; Cl21 0.50 0.75 4.09; Cl22 -0.73 -2.13 2.55; Cu(s) 0.26 0.35 -0.09; Al(s) -0.48 -2.08 0.05; Al(s) -3.93 -0.87 0.50; Al(s) -1.89 1.68 0.18"}}, "notes": ["Whatever has over nine atoms other than H is in a wider cell than the rest. Each energy is taken against its own cell's clean slab.", "No barrier was sought between the gas and its adsorbed state."], "notes_on_the_results": {"doubts": ["The top moves an atom of the slab by 0.76 Å, so it doesn't simply lie on the face as that was cut."]}, "run_times": ["a search for a fragment's poses with the learned potential PET-MAD (160 atoms): 1,348 s on 16 vCPUs (AMD EPYC).", "a search for a step's saddles with the learned potential PET-MAD (160 atoms): 3,649 s on 16 vCPUs (AMD EPYC).", "rev-vdW-DF2 search for a saddle and its ends in our DFT code, with the learned potential PET-MAD choosing the steps, 2 runs (160 atoms): 904 to 936 s each on 16 vCPUs (AMD EPYC).", "rev-vdW-DF2 relaxation of a slab in our DFT code (138 atoms): 83 s on 16 vCPUs (AMD EPYC).", "rev-vdW-DF2 single point on a slab in our DFT code, with a search for lower electronic states, 3 runs (138 to 160 atoms): 58 to 1,017 s each on 16 vCPUs (AMD EPYC, Intel Xeon).", "r²SCAN+rVV10 single point on a slab in our DFT code, with a search for lower electronic states, 2 runs (138 to 160 atoms): 311 to 512 s each on 16 vCPUs (AMD EPYC, Intel Xeon).", "optB88-vdW single point on a slab in our DFT code, with a search for lower electronic states, 2 runs (138 to 160 atoms): 109 to 238 s each on 16 vCPUs (AMD EPYC, Intel Xeon).", "RPBE single point on a slab in our DFT code, with a search for lower electronic states, 2 runs (138 to 160 atoms): 166 to 243 s each on 16 vCPUs (Intel Xeon).", "searches for saddles and their ends with a learned potential, and not DFT (160 atoms): 41 s on one shared H100.", "rev-vdW-DF2 force constants of an adsorbate by finite differences in our DFT code, 4 runs (160 atoms): 1,057 to 3,532 s each on 16 vCPUs (AMD EPYC, Intel Xeon)."]}